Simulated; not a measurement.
{"material": "amorphous SiO₂/largely crystalline HfO₂ with an oxide layer of Ra, at 3.6×10¹⁴ cations/cm²", "family": "thinner and thicker dipole layers between amorphous silica and largely crystalline hafnia", "design": {"dopant": "Ra", "codopant": null, "share": 50, "cations": 4}, "added_cations_1e14_per_cm2": {"Ra": 3.63}, "method": "Learned potentials made this structure. NEP89 quenched the two films, and PET-MAD relaxed them, and then, with every mass set to 25 u, melted the middle of the stack at 5000 K, held it at 3200 K for 4.5 ps, cooled it to 1400 K in 9 ps and then to 100 K, and relaxed it. r²SCAN at 500 eV (PAW, Γ point, dipole correction) then relaxed it for up to 12 steps, towards 0.12 eV/Å. Atoms tagged 0 stayed where the potentials put them, and those tagged 2 moved as one body. The undoped stacks' and crystalline oxides' values were calculated beforehand in the DFT code, with the same PAW files. A threshold shift is the vacuum step of a blank, which is the same stack with a layer of HfO₂, less this stack's. The blank's layer has as many cations as this one. What HSE06 adds to the blank is taken from a blank with eight. No cell was tested for whether bonds still join the silica to the hafnia.", "check_against_measurements": "At this dose the method failed its check. With La, Al and Y, mean shifts from the blank were 0.165 V off, where predicting no shift gives 0.166, though the three came out in the measured order. From the stack with no layer, which wasn't the check's zero, they were 0.05 V off. The measured values were interpolated or scaled from other doses, and the other elements and quantities are unchecked at this one. No measured shift was compared for Ra.", "limits": "There is no silicon channel, gate metal or fixed charge, and the layer was put at the interface by hand. The potentials have no explicit long-range electrostatics. PET-MAD's energies favour large dipoles more than r²SCAN's do, so it probably exaggerates differences between layers. The slab's free faces can set its gap. The melt's height is fixed by an assumed volume for each oxide, which the added thickness mostly repeats.", "note": "This is one small glass. Its step scatters from glass to glass by 0.6 to 1.2 V, depending on the layer, so only the mean of many is a prediction. A state's shares are as the DFT code divides it among the atoms, and another division would give other shares.", "zero_of_the_shifts": "The blank only adds HfO₂ to HfO₂, which should shift nothing, yet its vacuum step lies 0.21 ± 0.05 V from that of the stack with no layer, for an unknown cause. So the zero of these shifts is unsure by about that much, and those from the blank were mostly more negative than the measured ones.", "threshold_shift_of_all_cells_V": {"mean": -0.875, "standard_error": 0.082, "cells": 128, "mean_from_the_stack_with_no_layer": -0.662}, "r2SCAN": {"vacuum_step_hafnia_less_silica_eV": 1.337, "slab_gap_eV": 2.123, "highest_filled_state_shares": {"O": 0.94, "Si": 0.0, "Hf": 0.04, "Ra": 0.02}, "lowest_empty_state_shares": {"O": 0.56, "Si": 0.44, "Hf": 0.0, "Ra": 0.0}, "threshold_shift_V": -3.329, "largest_force_left_eV_per_angstrom": 0.678, "dopants": {"Ra": {"effective_coordination_number": 4.49, "oxygen_bond_angstrom": 2.709, "share_of_its_oxygens_on_Si": 0.38, "share_of_its_oxygens_on_Hf": 0.62}}, "Si_O_Si_bridges": 46, "oxygens_on_one_Si": 3, "O_O_bonds": 0}, "structure_from_the_learned_potentials": {"cell_angstrom": [10.5, 10.5, 28.0], "elements": "O O O Si O Si O Si O O O Si Si O Si O Si O O Si O O O Si Si O O O Si Si O Si O Si O Si O Si O Si O O Si O Si O O O O Si O O O O O O O O O O Si O Si O Si O O O O O Si O Hf Hf O Hf O O O O O O Hf O Hf Hf O Hf O Hf O O O O O Hf Hf Hf O O Hf O Hf O O O O Hf Hf O O O Hf O O O Hf O O Hf O O O Hf O O O O O O Hf O Hf O O O Hf O O Hf O O Hf O O Ra Ra O Ra O O Ra", "tags": "11101001101000111110100100000011100101010110010010110101001111001000111022211212212212111122111211121212112121212212112221222121211121221212122111111111", "positions_angstrom": [[2.644, 5.811, 9.828], [3.96, 1.694, 11.755], [4.364, 0.293, 9.605], [3.048, 6.274, 8.33], [5.836, 6.244, 9.904], [3.704, 4.766, 5.865], [3.866, 1.414, 7.376], [4.294, 0.144, 11.258], [10.414, 8.33, 12.465], [5.513, 8.206, 5.251], [6.475, 5.045, 11.999], [8.765, 9.824, 6.183], [5.03, 0.634, 8.192], [2.208, 0.648, 5.427], [10.491, 6.621, 12.143], [5.903, 10.312, 11.638], [5.659, 7.437, 8.818], [8.326, 9.243, 10.971], [8.637, 1.42, 9.664], [8.962, 6.721, 6.374], [4.201, 6.608, 11.938], [8.94, 5.704, 7.654], [10.147, 10.12, 5.339], [2.897, 5.77, 11.411], [7.987, 1.631, 8.17], [7.657, 6.452, 5.404], [0.04, 3.918, 8.811], [5.44, 9.821, 7.301], [5.764, 9.775, 5.694], [8.961, 4.293, 8.451], [1.595, 6.271, 12.194], [6.74, 9.059, 11.086], [0.827, 1.463, 8.84], [3.611, 1.467, 5.775], [2.461, 5.691, 5.262], [5.763, 6.413, 11.508], [8.666, 0.412, 7.373], [8.995, 1.863, 11.242], [1.766, 6.825, 7.509], [0.475, 10.463, 8.727], [6.324, 6.992, 7.448], [7.869, 4.358, 9.676], [3.793, 3.059, 10.93], [6.371, 1.542, 8.243], [6.106, 6.777, 5.842], [9.215, 0.859, 12.416], [8.414, 3.063, 7.521], [5.112, 5.533, 5.439], [3.251, 9.654, 11.847], [1.471, 6.856, 5.9], [6.274, 8.725, 9.562], [0.135, 9.541, 9.929], [4.819, 0.511, 5.099], [3.312, 4.272, 11.919], [8.879, 8.308, 6.779], [5.3, 3.421, 10.335], [3.632, 4.993, 7.486], [3.628, 3.132, 5.453], [0.071, 0.538, 15.462], [10.453, 2.68, 11.051], [9.776, 8.596, 10.971], [6.544, 7.725, 12.025], [1.202, 9.896, 5.845], [1.726, 8.403, 5.366], [6.812, 3.903, 10.846], [1.096, 9.805, 7.45], [4.09, 7.516, 8.529], [7.354, 10.024, 5.366], [7.674, 2.789, 11.653], [2.468, 3.018, 9.928], [0.86, 2.86, 9.731], [10.402, 6.494, 5.633], [4.184, 9.407, 22.467], [9.441, 9.402, 22.479], [5.331, 0.654, 22.901], [3.077, 9.412, 18.731], [7.148, 2.218, 17.223], [0.404, 2.402, 21.083], [4.279, 7.702, 18.863], [5.656, 5.906, 21.082], [5.327, 4.157, 22.896], [9.875, 5.745, 17.143], [4.18, 5.904, 22.467], [8.187, 2.403, 20.896], [5.694, 0.631, 17.705], [1.522, 0.654, 21.365], [7.117, 4.132, 19.122], [0.708, 7.457, 17.252], [1.956, 5.766, 17.19], [8.446, 5.937, 18.738], [0.407, 9.404, 21.084], [8.182, 5.906, 20.896], [1.607, 9.437, 17.242], [1.811, 4.154, 19.271], [4.327, 4.103, 18.981], [1.516, 7.653, 21.361], [5.842, 4.065, 17.391], [3.218, 2.399, 18.772], [4.308, 0.635, 19.144], [2.89, 0.659, 22.84], [0.602, 0.854, 17.305], [0.084, 7.649, 22.894], [3.276, 5.89, 18.797], [5.326, 7.655, 22.898], [9.608, 4.167, 19.123], [9.809, 2.634, 17.124], [8.145, 0.655, 22.858], [5.707, 7.7, 17.311], [4.181, 2.404, 22.469], [5.997, 4.181, 15.447], [2.93, 5.901, 20.878], [4.475, 9.56, 17.15], [1.518, 4.152, 21.362], [2.935, 9.415, 20.88], [7.169, 6.026, 17.247], [5.662, 9.407, 21.088], [8.452, 2.424, 18.749], [5.601, 7.492, 15.382], [2.887, 4.156, 22.836], [9.438, 2.4, 22.479], [0.402, 5.901, 21.079], [7.087, 7.667, 19.249], [8.141, 7.655, 22.853], [6.772, 4.155, 21.378], [0.084, 4.151, 22.897], [1.848, 2.517, 17.213], [2.934, 2.402, 20.878], [4.626, 2.3, 17.211], [2.888, 7.656, 22.83], [9.527, 7.889, 18.358], [8.269, 9.39, 18.815], [0.462, 7.705, 15.359], [9.436, 5.9, 22.478], [7.067, 9.48, 17.213], [8.14, 4.154, 22.852], [8.19, 9.412, 20.897], [0.554, 4.166, 17.705], [0.088, 0.652, 22.9], [1.786, 7.61, 19.172], [6.776, 0.656, 21.382], [1.782, 0.698, 19.179], [5.661, 2.405, 21.089], [6.771, 7.656, 21.379], [4.651, 5.826, 17.266], [9.506, 0.521, 18.535], [8.514, 2.054, 14.724], [8.303, 6.907, 14.894], [7.038, 0.665, 19.284], [1.802, 9.564, 14.192], [9.95, 7.008, 10.584], [9.584, 5.688, 12.989], [4.028, 5.545, 14.816]]}, "structure_after_r2SCAN": {"cell_angstrom": [10.5, 10.5, 28.0], "elements": "O O O Si O Si O Si O O O Si Si O Si O Si O O Si O O O Si Si O O O Si Si O Si O Si O Si O Si O Si O O Si O Si O O O O Si O O O O O O O O O O Si O Si O Si O O O O O Si O Hf Hf O Hf O O O O O O Hf O Hf Hf O Hf O Hf O O O O O Hf Hf Hf O O Hf O Hf O O O O Hf Hf O O O Hf O O O Hf O O Hf O O O Hf O O O O O O Hf O Hf O O O Hf O O Hf O O Hf O O Ra Ra O Ra O O Ra", "tags": "11101001101000111110100100000011100101010110010010110101001111001000111022211212212212111122111211121212112121212212112221222121211121221212122111111111", "positions_angstrom": [[2.743, 5.794, 9.842], [4.058, 1.709, 11.738], [4.348, 0.315, 9.594], [3.048, 6.274, 8.33], [5.875, 6.287, 9.924], [3.704, 4.766, 5.865], [3.866, 1.414, 7.376], [4.447, 0.164, 11.261], [10.402, 8.279, 12.468], [5.513, 8.206, 5.251], [6.568, 5.091, 12.01], [8.765, 9.824, 6.183], [5.03, 0.634, 8.192], [2.208, 0.648, 5.427], [10.601, 6.645, 11.934], [6.102, 10.427, 11.488], [5.663, 7.449, 8.826], [8.446, 9.204, 10.688], [8.654, 1.457, 9.634], [8.962, 6.721, 6.374], [4.316, 6.591, 12.003], [8.94, 5.704, 7.654], [10.147, 10.12, 5.339], [3.007, 5.797, 11.441], [7.987, 1.631, 8.17], [7.657, 6.452, 5.404], [0.04, 3.918, 8.811], [5.44, 9.821, 7.301], [5.764, 9.775, 5.694], [8.961, 4.293, 8.451], [1.722, 6.405, 12.153], [6.872, 9.11, 10.975], [0.921, 1.551, 8.718], [3.611, 1.467, 5.775], [2.461, 5.691, 5.262], [5.872, 6.48, 11.539], [8.666, 0.412, 7.373], [9.023, 1.831, 11.226], [1.766, 6.825, 7.509], [0.694, 10.526, 8.788], [6.324, 6.992, 7.448], [7.876, 4.391, 9.661], [3.845, 3.076, 10.926], [6.371, 1.542, 8.243], [6.106, 6.777, 5.842], [9.215, 0.674, 12.246], [8.414, 3.063, 7.521], [5.112, 5.533, 5.439], [3.546, 9.58, 11.912], [1.471, 6.856, 5.9], [6.272, 8.768, 9.495], [0.396, 9.751, 10.087], [4.819, 0.511, 5.099], [3.352, 4.272, 11.928], [8.879, 8.308, 6.779], [5.359, 3.468, 10.362], [3.632, 4.993, 7.486], [3.628, 3.132, 5.453], [0.706, -0.402, 15.474], [10.508, 2.593, 11.026], [9.937, 8.713, 10.966], [6.64, 7.826, 11.96], [1.202, 9.896, 5.845], [1.726, 8.403, 5.366], [6.886, 3.921, 10.878], [1.096, 9.805, 7.45], [4.09, 7.516, 8.529], [7.354, 10.024, 5.366], [7.753, 2.805, 11.652], [2.512, 3.029, 9.93], [0.898, 2.879, 9.726], [10.402, 6.494, 5.633], [4.792, 8.385, 22.481], [10.049, 8.38, 22.493], [5.939, -0.368, 22.915], [3.635, 8.374, 18.729], [7.694, 1.188, 17.288], [1.013, 1.38, 21.096], [4.856, 6.665, 18.831], [6.265, 4.884, 21.096], [5.935, 3.134, 22.91], [10.39, 4.699, 17.165], [4.788, 4.881, 22.48], [8.795, 1.38, 20.91], [6.247, -0.396, 17.739], [2.13, -0.368, 21.378], [7.704, 3.102, 19.128], [1.216, 6.433, 17.239], [2.47, 4.755, 17.187], [9.018, 4.927, 18.771], [1.016, 8.382, 21.098], [8.79, 4.883, 20.909], [2.163, 8.405, 17.237], [2.414, 3.145, 19.282], [4.927, 3.099, 18.973], [2.125, 6.63, 21.374], [6.446, 3.07, 17.404], [3.806, 1.397, 18.78], [4.881, -0.388, 19.163], [3.499, -0.364, 22.854], [1.182, -0.155, 17.337], [0.692, 6.626, 22.908], [3.833, 4.87, 18.764], [5.935, 6.632, 22.912], [10.194, 3.146, 19.181], [10.366, 1.61, 17.171], [8.753, -0.368, 22.872], [6.273, 6.672, 17.285], [4.79, 1.381, 22.483], [6.795, 3.163, 15.452], [3.538, 4.878, 20.892], [5.024, 8.542, 17.148], [2.126, 3.13, 21.376], [3.544, 8.393, 20.893], [7.681, 5.0, 17.337], [6.27, 8.385, 21.101], [9.031, 1.392, 18.778], [6.245, 6.481, 15.344], [3.496, 3.133, 22.849], [10.047, 1.377, 22.493], [1.01, 4.879, 21.093], [7.654, 6.652, 19.273], [8.75, 6.632, 22.866], [7.38, 3.132, 21.392], [0.692, 3.129, 22.911], [2.415, 1.512, 17.252], [3.543, 1.38, 20.892], [5.187, 1.281, 17.206], [3.496, 6.634, 22.844], [10.091, 6.848, 18.42], [8.831, 8.356, 18.831], [0.88, 6.687, 15.372], [10.044, 4.878, 22.492], [7.622, 8.451, 17.229], [8.749, 3.131, 22.866], [8.799, 8.39, 20.91], [1.108, 3.149, 17.749], [0.696, -0.371, 22.913], [2.369, 6.591, 19.174], [7.385, -0.367, 21.396], [2.367, -0.325, 19.182], [6.269, 1.382, 21.102], [7.38, 6.633, 21.393], [5.166, 4.783, 17.178], [10.068, -0.53, 18.516], [8.973, 0.822, 14.914], [8.791, 5.494, 14.909], [7.618, -0.371, 19.305], [2.388, 8.591, 14.31], [10.254, 7.212, 10.388], [9.72, 5.518, 12.47], [4.736, 4.475, 14.696]]}, "run_times": ["melt and quench of 2 cells with the learned potential PET-MAD, 64 runs (152 atoms): 1,861 to 4,522 s each on 4 vCPUs (AMD EPYC, Intel Xeon).", "r²SCAN relaxation, 128 runs (152 atoms): 225 to 1,373 s each on 16 vCPUs (AMD EPYC, Intel Xeon).", "HSE06 single point, 4 runs (152 atoms): 377 to 443 s each on 16 vCPUs (AMD EPYC)."]}